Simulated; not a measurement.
{"formula": "BaAcSbTe", "space_group": "R3m", "property": "band gap", "method": {"name": "HSE06, without phonons or spin–orbit coupling, but for the values that name the coupling", "program": "dft", "known_error": "In our tests on 150 semiconductors to which it gave 1 to 4 eV, HSE06 missed the measured gap by 0.3 eV on average, and was up to about 1 eV too narrow in ionic ones."}, "notes": ["The change that spin–orbit coupling makes to the gap is from HSE06 made self-consistent with it.", "In our tests on 16 gaps under 4 eV, HSE06 with the coupling was 0.2 eV narrower than measured on average, and it can be 1 eV narrower in an ionic crystal.", "Coordinates of k are in the reciprocal axes of the conventional cell."], "values": {"band_gap_eV": 1.04, "gap_type": "indirect", "valence_top_at": "Γ", "conduction_bottom_at": "zone-boundary point k = (0, 0.5, 1)", "least_direct_gap_eV": 1.35, "least_direct_gap_at": "zone-boundary point k = (0, 0.5, 1)", "band_gap_with_spin_orbit_eV": 0.79, "least_direct_gap_with_spin_orbit_eV": 1.17}, "structure": {"cell": {"a": 4.861, "c": 24.104}, "sites": [["Ba", "3a", 0, 0, 0], ["Ac", "3a", 0, 0, 0.4931], ["Sb", "3a", 0, 0, 0.7527], ["Te", "3a", 0, 0, 0.2429]], "relaxed_in": "r²SCAN+rVV10", "starting_structure": "a calculated one from the Alexandria database"}, "ground_state": {"method": "r²SCAN+rVV10", "program": "dft", "energy_above_hull_meV_per_atom": 59, "band_gap_eV": 0.81, "band_gap_with_spin_orbit_eV": 0.6, "magnetic_order": "none"}, "run_times": {"this_property": ["HSE06 single point with band energies, 2 runs (4 atoms): 6 s (25 k-points, bands at 1 k-point) and 31 s (108 k-points, bands at 2 k-points) on 16 vCPUs (Intel Xeon).", "HSE06+SOC single point with band energies (4 atoms, 25 k-points, bands at 1 k-point): 79 s on 32 vCPUs (Intel Xeon).", "Together these used 52 vCPU-minutes."]}}